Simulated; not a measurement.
{"formula": "Mg2CdZnSe4", "space_group": "I-42m", "property": "point defect", "of": {"defect": "Li on Zn's site"}, "method": {"name": "HSE06 supercell at one k-point, with the atoms held where r²SCAN+rVV10 left them after a search in PBEsol, and corrected for its size", "program": "VASP 6.6.1, with our DFT code for the band gap and the permittivities, and pydefect 0.10.1 for the correction", "known_error": "Only two deep acceptors' levels were checked, which were 0.06 and 0.13 eV deeper than measured; it binds localised holes less deeply than our study in r²SCAN, by up to 2 eV in the widest gaps."}, "notes": ["Charges from +1 to −1 were calculated, in a supercell of 48 atoms whose images lie 11.0 Å apart. There, at one mean-value k-point, away from Γ, VASP relaxed nine defect structures with PBEsol, and then, with r²SCAN+rVV10, the best at each charge that the defect held. A relaxation stops, often at its first step in the second functional, once it is predicted to gain under 4 meV more in the first or 8 meV in the second, and that gain is counted. One that runs out of steps may have up to 50 meV left. The size correction (after Kumagai and Oba) uses a static permittivity of 7.9 to 8.1 by axis.", "This Li has no valence electron left to give once the defect's charge is −1, so at +1 the further holes are on the host's atoms. Only the nearest neighbours are listed, so longer bonds may be left out.", "The remaining notes are on the crystal's structure and ground state.", "The gap in r²SCAN+rVV10 is typically 20 to 30% too narrow, by our tests."], "caution": "Some of these results are doubtful; see the notes after them.", "structure": {"cell": {"a": 5.918, "c": 11.706}, "sites": [["Mg", "4d", 0, 0.5, 0.25], ["Cd", "2a", 0, 0, 0], ["Zn", "2b", 0, 0, 0.5], ["Se", "8i", 0.2359, 0.2359, 0.3755]], "relaxed_in": "r²SCAN+rVV10", "starting_structure": "a calculated one from the Alexandria database"}, "values": {"host_band_gap_eV": 2.71, "stable_charges": null, "transition_levels": [{"charges": "+1/-1", "above_valence_band_eV": null, "below_conduction_band_eV": null}]}, "ground_state": {"method": "r²SCAN+rVV10", "program": "our DFT code", "energy_above_hull_meV_per_atom": 20, "magnetic_order": "none"}, "notes_on_the_results": {"notes": ["VASP then ran HSE06 on three of the defect's structures and on the perfect cell, with the atoms held. Those are the states that were stable in r²SCAN or might become so, and the hybrid hasn't tested any other charge. The valence-band top is the perfect cell's highest level, moved by r²SCAN's step from its k-point to the true top, and the gap of 2.7 eV is HSE06's by our DFT code.", "As the Fermi level rises through the gap, the defect's charge seems to go from +1 to −1. (+1/−1) isn't settled: at a charge of 0, the study in r²SCAN, with self-interaction taken out, traps its hole, and the hybrid binds it less than that study does, and by under 0.6 eV if at all, on a structure from that study. Whatever that state's energy, the charges +1 and −1 cross 0.47 eV above the valence-band top and 2.24 eV below the conduction-band bottom, so the acceptor level is at least that deep. The charge of +1 may not be stable at all, since the state at a charge of 0 may lie lower.", "Counting from the valence-band top, the study from r²SCAN+rVV10's energies, in the same gap, has (+1/0) unsettled at 0.03 eV; (0/−1) at 0.61 eV. That study's energy at a charge of 0 isn't plain r²SCAN's, whose self-interaction tends to spread a carrier. The trapped hole's energy is taken from its orbital, as calculated in the same structure without that carrier.", "At a charge of −1, it has 4 Se at 2.49 Å, where Zn had 4 Se at 2.45 Å. At a charge of +1, it has 4 Se at 2.39 to 2.54 Å, where Zn had 4 Se at 2.45 Å, and lies 0.5 Å off the site, and 2 Se atoms have moved 0.8 Å off their sites, and two Se have formed a bond of 2.43 Å.", "With self-interaction taken out, the study in r²SCAN traps a hole 0.61 eV from the valence-band top, at a charge of 0. Methods can differ by half an eV or more on such a carrier, even on one structure.", "These further numbers aren't settled. A state at a charge of 0 isn't counted, since a carrier is bound less than in r²SCAN with its self-interaction taken out. If it is counted, then by HSE06's own states, at +1, 0 and −1, the metastable (0/−1) lies 0.24 eV above the valence-band top.", "HSE06 often makes so wide a gap too narrow, by a few tenths of an eV or, in the widest, by over 2 eV, so levels may lie further from one edge or both than is given, and one just inside the true gap may be missed."]}, "run_times": {"this_property": ["Our DFT code, r²SCAN single point, 2 runs (8 atoms): 6 s (75 k-points) and 11 s (200 k-points) on 4 vCPUs.", "Our DFT code, r²SCAN single point with band energies, 3 runs (8 atoms): from 5 s (75 k-points, bands at 3 k-points) to 17 s (75 k-points, bands at 49 k-points) on 4 vCPUs, summing to 30 s.", "Our DFT code, HSE06 single point (8 atoms, 75 k-points): 55 s on 16 vCPUs (AMD EPYC).", "Our DFT code, r²SCAN DFPT Γ-point phonons, permittivity and Born charges with their ground state (8 atoms, 75 k-points, further k-points of its own for the field's response): 23 s on 16 vCPUs (AMD EPYC).", "pydefect, finite-size charge corrections, 14 runs: 2 to 4 s each on 4 vCPUs (AMD EPYC), summing to 33 s.", "Its runs, timed or not, include those on the perfect crystal, and the semilocal search for the defect's structures."]}}